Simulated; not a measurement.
{"series": "A molecule breaks one of a surface atom's bonds (the etchant: HF; the proton's relay: a group of the surface; the surface: amorphous SiO₂ with 1.4 free OH per nm²; the site: 2; the bond: to *O (a back bond); the atom's bonds to the solid: 3)", "what_changes": "the atom's end groups", "about": "These values are gathered from the members' own records, and the series may have further members that aren't given here. A pair of members is compared in the methods that have both. The methods disagree on it if two put it in opposite orders, each by more than any stated margin, and it's otherwise too close to tell if one is within that margin. Signs are counted likewise. A percentage is null where the mean size is within the margin. Agreement between methods doesn't show that they're right.", "quantities": [{"quantity": "the barrier from the lowest earlier minimum on the surface to the saddle, in eV", "methods_and_checks": ["Plane-wave PAW DFT on slabs in VASP 6.6.1, with no zero-point terms. A learned potential proposed the structures, r²SCAN+rVV10 converged them, and any other method is a single point on those. Where 17 saddles from the same search were set against experiments, mostly for small molecules on silicon and metals, r²SCAN+rVV10's energy from the gas was off by 0.38 eV on average (70% of their mean size), and too low in 16. Against seven measured activation energies of eliminations from silanes, halodisilanes and germanes in the gas, r²SCAN+rVV10 with zero-point terms was off by 0.18 eV on average (8%), and missed our mark on the changes between like reactions (0.28 eV off, or about 100% of their mean size). On those molecules ωB97M-V (7%) and CCSD(T) (5%) met our marks. The highest step of one atom's removal didn't predict the measured activation energies of eight whole etches of Si and SiO₂, and missed our mark. Three of those, all by halogens or their atoms, had a stage for which no path to a stable product was found, and the other five were off by 0.8 eV on average (about 80%). These checks, and any counts of repeated searches, are from calculations in our DFT code, another code. The quickest 26 of 28 steps that were searched afresh in both codes had the same sort of outcome, though in one a search found only a part of the path. Their r²SCAN+rVV10 barriers and other energies differed by a mean 0.018 eV (under 2%), and by at most 0.05 eV but for two reaction energies (0.13 and 0.28 eV), whose searches probably found different products. The other 2 weren't compared. RPBE has no dispersion term, so can put a state that dispersion binds, as it does a large adsorbed molecule, far too high. The methods' agreement is therefore also counted without it. A value “on a cluster” is a hybrid's on the slab, corrected to the named method on a cluster that is cut from it, and so isn't independent of that hybrid's."], "members": [{"note": "Its own record lists a doubt.", "r²SCAN+rVV10": 1.53, "HSE06-D3(BJ)": 1.63, "rev-vdW-DF2": 1.63, "RPBE": 1.74, "ωB97M-V on a cluster": 1.62}, {"note": "Its own record lists a doubt.", "r²SCAN+rVV10": 1.67, "HSE06-D3(BJ)": 1.76, "rev-vdW-DF2": 1.7, "RPBE": 1.94, "ωB97M-V on a cluster": 1.77}]}, {"quantity": "the largest rise on the whole way from the reactants to the products, any desorption included, in eV", "methods_and_checks": ["Plane-wave PAW DFT on slabs in VASP 6.6.1, with no zero-point terms. A learned potential proposed the structures, r²SCAN+rVV10 converged them, and any other method is a single point on those. Where 17 saddles from the same search were set against experiments, mostly for small molecules on silicon and metals, r²SCAN+rVV10's energy from the gas was off by 0.38 eV on average (70% of their mean size), and too low in 16. Against seven measured activation energies of eliminations from silanes, halodisilanes and germanes in the gas, r²SCAN+rVV10 with zero-point terms was off by 0.18 eV on average (8%), and missed our mark on the changes between like reactions (0.28 eV off, or about 100% of their mean size). On those molecules ωB97M-V (7%) and CCSD(T) (5%) met our marks. The highest step of one atom's removal didn't predict the measured activation energies of eight whole etches of Si and SiO₂, and missed our mark. Three of those, all by halogens or their atoms, had a stage for which no path to a stable product was found, and the other five were off by 0.8 eV on average (about 80%). These checks, and any counts of repeated searches, are from calculations in our DFT code, another code. The quickest 26 of 28 steps that were searched afresh in both codes had the same sort of outcome, though in one a search found only a part of the path. Their r²SCAN+rVV10 barriers and other energies differed by a mean 0.018 eV (under 2%), and by at most 0.05 eV but for two reaction energies (0.13 and 0.28 eV), whose searches probably found different products. The other 2 weren't compared. RPBE has no dispersion term, so can put a state that dispersion binds, as it does a large adsorbed molecule, far too high. The methods' agreement is therefore also counted without it. A value “on a cluster” is a hybrid's on the slab, corrected to the named method on a cluster that is cut from it, and so isn't independent of that hybrid's."], "members": [{"note": "Its own record lists a doubt.", "r²SCAN+rVV10": 1.53, "HSE06-D3(BJ)": 1.63, "rev-vdW-DF2": 1.63, "RPBE": 1.74, "ωB97M-V on a cluster": 1.62}, {"note": "Its own record lists a doubt.", "r²SCAN+rVV10": 1.67, "HSE06-D3(BJ)": 1.76, "rev-vdW-DF2": 1.7, "RPBE": 1.94, "ωB97M-V on a cluster": 1.77}]}, {"quantity": "the saddle's energy from the gas, in eV", "methods_and_checks": ["Plane-wave PAW DFT on slabs in VASP 6.6.1, with no zero-point terms. A learned potential proposed the structures, r²SCAN+rVV10 converged them, and any other method is a single point on those. Where 17 saddles from the same search were set against experiments, mostly for small molecules on silicon and metals, r²SCAN+rVV10's energy from the gas was off by 0.38 eV on average (70% of their mean size), and too low in 16. Against seven measured activation energies of eliminations from silanes, halodisilanes and germanes in the gas, r²SCAN+rVV10 with zero-point terms was off by 0.18 eV on average (8%), and missed our mark on the changes between like reactions (0.28 eV off, or about 100% of their mean size). On those molecules ωB97M-V (7%) and CCSD(T) (5%) met our marks. The highest step of one atom's removal didn't predict the measured activation energies of eight whole etches of Si and SiO₂, and missed our mark. Three of those, all by halogens or their atoms, had a stage for which no path to a stable product was found, and the other five were off by 0.8 eV on average (about 80%). These checks, and any counts of repeated searches, are from calculations in our DFT code, another code. The quickest 26 of 28 steps that were searched afresh in both codes had the same sort of outcome, though in one a search found only a part of the path. Their r²SCAN+rVV10 barriers and other energies differed by a mean 0.018 eV (under 2%), and by at most 0.05 eV but for two reaction energies (0.13 and 0.28 eV), whose searches probably found different products. The other 2 weren't compared. RPBE has no dispersion term, so can put a state that dispersion binds, as it does a large adsorbed molecule, far too high. The methods' agreement is therefore also counted without it. A value “on a cluster” is a hybrid's on the slab, corrected to the named method on a cluster that is cut from it, and so isn't independent of that hybrid's."], "members": [{"note": "Its own record lists a doubt.", "r²SCAN+rVV10": 0.88, "HSE06-D3(BJ)": 1.05, "rev-vdW-DF2": 1.04, "RPBE": 1.56, "ωB97M-V on a cluster": 1.05}, {"note": "Its own record lists a doubt.", "r²SCAN+rVV10": 1.04, "HSE06-D3(BJ)": 1.18, "rev-vdW-DF2": 1.12, "RPBE": 1.63, "ωB97M-V on a cluster": 1.21}]}, {"quantity": "the adsorption energy, in eV", "methods_and_checks": ["Plane-wave PAW DFT on slabs in VASP 6.6.1, with no zero-point terms. A learned potential proposed the structures, r²SCAN+rVV10 converged them, and any other method is a single point on those. Where 17 saddles from the same search were set against experiments, mostly for small molecules on silicon and metals, r²SCAN+rVV10's energy from the gas was off by 0.38 eV on average (70% of their mean size), and too low in 16. Against seven measured activation energies of eliminations from silanes, halodisilanes and germanes in the gas, r²SCAN+rVV10 with zero-point terms was off by 0.18 eV on average (8%), and missed our mark on the changes between like reactions (0.28 eV off, or about 100% of their mean size). On those molecules ωB97M-V (7%) and CCSD(T) (5%) met our marks. The highest step of one atom's removal didn't predict the measured activation energies of eight whole etches of Si and SiO₂, and missed our mark. Three of those, all by halogens or their atoms, had a stage for which no path to a stable product was found, and the other five were off by 0.8 eV on average (about 80%). These checks, and any counts of repeated searches, are from calculations in our DFT code, another code. The quickest 26 of 28 steps that were searched afresh in both codes had the same sort of outcome, though in one a search found only a part of the path. Their r²SCAN+rVV10 barriers and other energies differed by a mean 0.018 eV (under 2%), and by at most 0.05 eV but for two reaction energies (0.13 and 0.28 eV), whose searches probably found different products. The other 2 weren't compared. RPBE has no dispersion term, so can put a state that dispersion binds, as it does a large adsorbed molecule, far too high. The methods' agreement is therefore also counted without it. A value “on a cluster” is a hybrid's on the slab, corrected to the named method on a cluster that is cut from it, and so isn't independent of that hybrid's."], "members": [{"note": "Its own record lists a doubt.", "r²SCAN+rVV10": -0.65, "HSE06-D3(BJ)": -0.58, "rev-vdW-DF2": -0.59, "RPBE": -0.18, "ωB97M-V on a cluster": -0.57}, {"note": "Its own record lists a doubt.", "r²SCAN+rVV10": -0.63, "HSE06-D3(BJ)": -0.57, "rev-vdW-DF2": -0.58, "RPBE": -0.31, "ωB97M-V on a cluster": -0.55}]}, {"quantity": "the reaction energy, in eV", "methods_and_checks": ["Plane-wave PAW DFT on slabs in VASP 6.6.1, with no zero-point terms. A learned potential proposed the structures, r²SCAN+rVV10 converged them, and any other method is a single point on those. Where 17 saddles from the same search were set against experiments, mostly for small molecules on silicon and metals, r²SCAN+rVV10's energy from the gas was off by 0.38 eV on average (70% of their mean size), and too low in 16. Against seven measured activation energies of eliminations from silanes, halodisilanes and germanes in the gas, r²SCAN+rVV10 with zero-point terms was off by 0.18 eV on average (8%), and missed our mark on the changes between like reactions (0.28 eV off, or about 100% of their mean size). On those molecules ωB97M-V (7%) and CCSD(T) (5%) met our marks. The highest step of one atom's removal didn't predict the measured activation energies of eight whole etches of Si and SiO₂, and missed our mark. Three of those, all by halogens or their atoms, had a stage for which no path to a stable product was found, and the other five were off by 0.8 eV on average (about 80%). These checks, and any counts of repeated searches, are from calculations in our DFT code, another code. The quickest 26 of 28 steps that were searched afresh in both codes had the same sort of outcome, though in one a search found only a part of the path. Their r²SCAN+rVV10 barriers and other energies differed by a mean 0.018 eV (under 2%), and by at most 0.05 eV but for two reaction energies (0.13 and 0.28 eV), whose searches probably found different products. The other 2 weren't compared. RPBE has no dispersion term, so can put a state that dispersion binds, as it does a large adsorbed molecule, far too high. The methods' agreement is therefore also counted without it. A value “on a cluster” is a hybrid's on the slab, corrected to the named method on a cluster that is cut from it, and so isn't independent of that hybrid's."], "members": [{"note": "Its own record lists a doubt. It's to the lowest product found, which is at another bond or site than the path. The path's own is -1.12 eV in r²SCAN+rVV10.", "r²SCAN+rVV10": -2.32, "HSE06-D3(BJ)": -2.21, "rev-vdW-DF2": -1.98, "RPBE": -1.68}, {"note": "Its own record lists a doubt. It's to the lowest product found, which is at another bond or site than the path. The path's own is -1.32 eV in r²SCAN+rVV10.", "r²SCAN+rVV10": -2.17, "HSE06-D3(BJ)": -2.04, "rev-vdW-DF2": -1.83, "RPBE": -1.53}]}]}